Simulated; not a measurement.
{"formula": "Tl2ZrI2Br4", "space_group": "C2/m", "property": "effective masses", "method": {"name": "r²SCAN+rVV10 without spin–orbit coupling or phonons, as the bare bands' conductivity masses, averaged over each edge's carriers at 300 K", "program": "The DFT code and BoltzTraP2 26.3.1", "known_error": "In our tests against HSE06 with spin–orbit coupling, r²SCAN's mean masses were 8% off for the electrons of 12 semiconductors and 13% off for the holes of nine, which were mostly too light."}, "notes": ["A carrier's mass is the harmonic mean over directions.", "The distance to the next band is the least at one k-point, among the states within 0.1 eV of the edge.", "Spin–orbit coupling on its heavy atoms can change the masses markedly.", "Coordinates of k are in the reciprocal axes of the conventional cell.", "The remaining notes are on the crystal's structure and ground state.", "The gap of a halide in r²SCAN+rVV10 is typically 25 to 35% too narrow, by our tests.", "With spin–orbit coupling a gap in r²SCAN+rVV10 is usually too narrow, so it needn't be nearer the real one than the gap without."], "values": {"electron_mass_mₑ": 1.7, "electron_masses_by_direction_mₑ": {"at 2° from the normal to the bc plane": 1.1, "along b": 2.3, "at 2° from c": 2.5}, "electron_density_of_states_mass_mₑ": 2.9, "effective_density_of_conduction_states_at_300_K_per_cm3": 1.2e+20, "conduction_bottom_at": "Γ", "distance_to_the_next_conduction_band_eV": 0.0, "hole_mass_mₑ": 1.6, "hole_masses_by_direction_mₑ": {"at 14° from the normal to the bc plane": 1.1, "at 14° from c": 1.4, "along b": 3.8}, "hole_density_of_states_mass_mₑ": 5.0, "effective_density_of_valence_states_at_300_K_per_cm3": 2.8e+20, "valence_top_at": "near k = (0.4, 0, −0.12)", "distance_to_the_next_valence_band_eV": 0.1}, "structure": {"cell": {"a": 13.564, "b": 7.373, "c": 7.467, "beta": 123.91}, "sites": [["Tl", "4i", 0.2461, 0, 0.7919], ["Zr", "2a", 0, 0, 0], ["I", "4i", 0.2511, 0, 0.3266], ["Br", "8j", 0.0332, 0.249, 0.7889]], "relaxed_in": "r²SCAN+rVV10", "starting_structure": "a calculated one from the Alexandria database"}, "ground_state": {"method": "r²SCAN+rVV10", "program": "dft", "energy_above_hull_meV_per_atom": 11, "magnetic_order": "none"}, "notes_on_the_results": {"notes": ["The valence band comes within 0.02 eV of its top at a point near k = (0.23, 0.24, −0.25) too."]}, "run_times": {"this_property": ["r²SCAN+rVV10 single point with band energies, 5 runs (9 atoms, 3×3×3 k-mesh): from 11 s (bands at 262 k-points) to 36 s (bands at 320 k-points) on 16 vCPUs (Intel Xeon), summing to 1.7 min.", "r²SCAN+rVV10 single point with band energies, 2 runs (9 atoms, 3×3×3 k-mesh): 11 s (bands at 5 k-points) and 19 s (bands at 1 k-point) on 4 vCPUs (Intel Xeon).", "BoltzTraP2, band interpolation and Boltzmann transport (9 atoms, 9 bands, 567 irreducible k-points): 32 s on 4 vCPUs (AMD EPYC).", "Together these used 32 vCPU-minutes."]}}